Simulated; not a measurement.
{"material": "amorphous Al₅₆Zr₁₇La₁₆Ti₁₁ oxide", "nominal_atomic_percent": {"Al": 21.21, "La": 6.06, "O": 62.12, "Ti": 4.17, "Zr": 6.44}, "how_its_cells_were_made": "The learned potential PET-MAD-S 1.6 cooled 6 melts of about 102 atoms (starting temperature 3000 to 3500 K) at 66 to 78 K/ps, with its pressure corrected to DFT's, to 45% of their starting temperature, and then to 300 K in a few ps. VASP, in r²SCAN+rVV10 without spin, then relaxed each glass's atoms and volume at 0 K. Springs kept the hot anions from pairing. So fast a quench leaves more disorder than a real glass has, and the composition may really crystallise or unmix.", "cell": "Number 4 of 6. One cell's values scatter about the glass's.", "atoms_in_the_cell": {"Al": 22, "La": 6, "O": 64, "Ti": 5, "Zr": 6}, "structure": {"method": "A learned potential's quench, last relaxed in r²SCAN+rVV10 by our DFT code.", "cubic_cell_side_angstrom": 10.897, "positions_angstrom": {"Al": [[5.69, 6.02, 0.17], [6.36, 10.37, 8.01], [7.74, 10.77, 0.3], [6.63, 4.0, 4.74], [6.18, 4.35, 8.47], [8.68, 5.15, 6.35], [10.15, 9.6, 1.38], [0.29, 3.73, 3.59], [10.24, 4.9, 10.27], [3.68, 7.16, 2.24], [0.71, 6.92, 8.27], [7.13, 2.3, 7.35], [0.31, 4.22, 7.33], [2.15, 7.16, 5.42], [1.88, 2.69, 8.77], [10.04, 2.03, 9.0], [5.99, 9.2, 2.98], [5.56, 9.18, 0.34], [0.73, 7.14, 2.69], [3.27, 5.13, 8.99], [3.07, 0.07, 7.5], [4.56, 6.27, 5.03]], "La": [[4.37, 7.82, 8.06], [3.53, 3.38, 6.02], [8.32, 7.53, 9.44], [8.63, 6.16, 2.6], [4.57, 1.44, 10.17], [9.66, 0.83, 5.86]], "O": [[0.24, 5.47, 3.12], [1.82, 10.17, 8.45], [6.18, 2.58, 8.81], [4.61, 8.65, 1.9], [3.08, 5.76, 5.88], [9.35, 3.4, 9.93], [8.94, 9.52, 0.1], [4.03, 9.77, 10.61], [0.84, 4.86, 0.26], [4.61, 4.71, 7.81], [7.51, 4.19, 7.3], [1.1, 7.99, 4.23], [2.11, 7.71, 1.7], [8.0, 0.76, 4.03], [6.8, 0.59, 6.7], [8.79, 1.91, 7.68], [6.73, 5.1, 1.51], [10.24, 4.51, 5.98], [0.83, 2.22, 10.14], [9.33, 7.37, 4.65], [6.94, 7.94, 3.7], [0.35, 2.48, 7.72], [3.17, 3.41, 1.82], [5.1, 4.78, 4.32], [1.75, 3.09, 4.46], [10.24, 8.02, 2.09], [6.35, 7.69, 10.83], [6.58, 10.09, 1.51], [2.91, 8.66, 6.12], [9.96, 2.49, 4.07], [0.79, 9.85, 0.4], [0.48, 10.14, 5.43], [6.57, 10.57, 9.84], [5.62, 7.08, 6.11], [10.08, 0.26, 9.09], [5.73, 2.84, 0.7], [10.66, 8.21, 9.0], [4.45, 5.79, 1.57], [4.6, 10.29, 7.96], [8.48, 6.73, 7.1], [8.98, 3.62, 1.94], [3.58, 7.21, 3.96], [10.67, 5.42, 8.6], [4.35, 2.1, 3.78], [2.35, 6.68, 8.66], [9.91, 0.19, 2.29], [2.89, 0.48, 5.78], [6.74, 2.9, 3.37], [9.09, 5.94, 0.12], [2.39, 10.51, 3.17], [0.79, 2.7, 2.12], [3.17, 1.71, 8.13], [3.02, 3.57, 9.99], [2.03, 4.22, 7.79], [4.4, 6.2, 9.88], [0.65, 7.19, 6.54], [2.89, 0.94, 1.05], [7.82, 5.24, 4.81], [5.38, 10.24, 4.22], [8.08, 1.5, 0.8], [6.05, 2.78, 5.9], [9.0, 9.39, 6.13], [6.84, 8.72, 7.73], [6.79, 5.11, 9.89]], "Ti": [[10.45, 8.37, 5.53], [2.22, 9.92, 4.95], [1.64, 3.34, 0.57], [0.36, 9.9, 9.44], [8.97, 1.73, 2.66]], "Zr": [[5.07, 3.87, 2.29], [6.11, 1.11, 4.58], [2.67, 9.83, 1.19], [7.49, 7.91, 5.77], [2.52, 1.78, 2.99], [7.72, 3.57, 0.39]]}}, "density": {"method": "The volume that VASP's r²SCAN+rVV10 gave after the learned potential's quench.", "known_error": "It was 4% from the measured density (root mean square) in 45 oxide glasses and dense films.", "g_per_cm3": 4.15}, "thermal_conductivity": {"method": "Calculated by the harmonic theory of Allen and Feldman, in r²SCAN+rVV10 without spin, by our plane-wave PAW DFT code. That relaxed the cell's atoms again at its volume, to 0.003 eV/Å, and found its force constants by perturbation theory, at 500 eV and Γ. They were interpolated to 4×4×4 wavevectors, with the long-ranged forces of the Born charges. A mode's diffusivity sums its couplings to the others by the heat flux, and we gave that sum's delta function a Gaussian's standard deviation of 1.2 meV, which is four spacings of the lower half of the modes. The modes have Bose–Einstein statistics, and the structure is frozen at every temperature. Anharmonicity, the long free paths of sound waves, any electrons' heat and a film's interfaces are left out.", "known_error": "It usually reads low, and it failed its check on films. For about 55 bulk oxide glasses at room temperature, it gave a median 0.8 of the measured value, and 0.65 to 1.1 for eight in ten. About a quarter of those were measured as diffusivities, which we multiplied by our own heat capacities. For 19 oxide and nitride films the median was 0.8 too, but that range was 0.5 to 1.6, and it predicted the changes between one laboratory's films no better than assuming none. In–Zn and In–Ga–Zn oxides read 0.45 to 0.75, and no oxide of Hf or Zr could be checked. Other temperatures are nearly unchecked, and the cold values can be much lower still, as Si₃N₄'s was at 100 K.", "at_300_k_w_per_m_k": 1.01, "along_x_y_and_z_at_300_k_w_per_m_k": [1.06, 1.0, 0.959], "by_temperature_w_per_m_k": {"100 K": 0.464, "150 K": 0.671, "200 K": 0.821, "250 K": 0.929, "300 K": 1.01, "400 K": 1.11, "500 K": 1.17, "600 K": 1.2}}, "dielectric_response": {"method": "Perturbation theory in r²SCAN+rVV10 by our DFT code, on a shifted 2×2×2 mesh, with the ions' part from the harmonic modes at Γ. One soft mode can dominate that part in a cell.", "known_error": "These weren't themselves checked against measurements. In 356 oxide cells both constants were a median 2% above those of a method in VASP, whose static constant erred by about 25% against measured oxides. That one was 1.6 to 1.8 times too high for five of nine films with much La or Zr, and only 0.4 to 0.6 of the four highest measured constants, those of Nb₂O₅, SrTa₂O₆, LaLuO₃ and a bismuth borate.", "electronic_dielectric_constant": 3.55, "static_dielectric_constant": 12.7, "mean_born_charges_e": {"Al": 2.81, "La": 4.2, "O": -2.12, "Ti": 4.14, "Zr": 4.64}}, "run_times": ["r²SCAN+rVV10 relaxation, perturbation theory with a field and Allen–Feldman sums in our DFT code (103 atoms): 475 s on 16 vCPUs (AMD EPYC)."]}